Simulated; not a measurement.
{"fragment": "CH3CH(CH3)OH", "formula": "C3H8O", "covered_by": "(EtCp)*, 3 in the cell, or 1.9 a nm²", "abbreviations": {"EtCp": "ethylcyclopentadienyl, C7H9"}, "face": "Ir(111)", "about": "Part of a network of reactions for the thermal atomic layer deposition of Ir on itself. The slab was cut from the crystal at rev-vdW-DF2's lattice (a = 3.859 Å), and is 11.1 Å thick, with its lowest 67% of atoms held. In rev-vdW-DF2's tests of this slab with Cl, CO and an adatom, a finer k-mesh than the energies' moved an energy of adsorption by up to 0.02 eV (1.0%), a wider cell (where the site was the same) by 0.05 eV (2.3%), and more held layers by 0.06 eV (2.9%), where the percentages are of those energies' mean size.", "method": "Plane-wave PAW DFT in our DFT code. rev-vdW-DF2 made the structures and vibrations, from starts that learned potentials proposed, and r²SCAN+rVV10, optB88-vdW and RPBE are single points on those structures. optB88-vdW is close kin to rev-vdW-DF2, so their agreement shows little. RPBE has no dispersion, so it binds large fragments too weakly, to the slab and to each other. A star marks what is adsorbed. Energies are electronic, with no zero-point energy unless they say so. PET-MAD ran with D3 dispersion. The slab is Ir150, with its lowest 100 atoms held, in a cell of 1.61 nm² by 30 Å, with a dipole correction. Its k-mesh is 2×2 shifted for structures and 3×3 shifted for energies, which are extrapolated from a Gaussian smearing of 0.2 eV. Each energy had a search for lower electronic states. rev-vdW-DF2's also tested for a magnet, and the other methods have spin only where it found one. In a bond or a structure the slab's atoms are marked (s) and the layer's (l), and z is from the slab's highest atom under the layer alone. Atoms count as bonded within 1.22 times the sum of their covalent radii plus 0.1 Å, and hollows of different stacking aren't told apart. Wavenumbers are with the slab held still, so by the reduced mass the stretch of a bond to one of its atoms is too low, by up to about half where that atom is much the lighter. The layer is held still too, so the stretch of a heavy atom's bond to one of its light atoms can be several times too low. The layer's copies are spectators, and whatever the equation names is added to them. Every structure has that same count, which stay whole on the slab but are arranged anew, and its energy is taken against the layer alone, as its own search arranged it, which needn't be the lowest way. What is added can squeeze the spectators into the rest of a small cell, which can cost more than on a wide face at this coverage. Only a metal atom that is added, bare or in a complex, may bond to spectators, and not if one of its ligands is their like. Any other bond to one counts as another species, and so as another step. Whether such a layer would form, or last at a process's temperature, isn't tested here.", "the_layer_alone_in_rev-vdW-DF2": {"copies_by_their_bonds": {"C to 1 Ir (×5)": 3}}, "known_errors": ["Against 9 binding energies of H, O and small molecules on Ru, Rh and Ir, derived from measurements, the mean absolute error was 0.33 eV (29% of the mean size) in rev-vdW-DF2, 0.49 (43%) in r²SCAN+rVV10, 0.33 (29%) in optB88-vdW and 0.29 (25%) in RPBE. In rev-vdW-DF2, all of them were too strong. RPBE's error is mostly that of NH₃ and two alkanes, which it binds too weakly or not at all. In rev-vdW-DF2, 7 differences between them of over 0.2 eV (0.61 on average) were 25% off, and 100% had the right sign. So rev-vdW-DF2 missed our pass mark (0.2 eV and 25%, with differences under 50% off and 85% right in sign). Trends between faces are barely tested. No measured case had a halogen, a precursor or a large ligand, or was on Mo or a compound.", "That check is of clean faces. Among spectators only two values were checked, water's binding among O on Ru and CO's barrier to burning among O on Rh (with 0.44 of a layer, against the measured 0.5), and the mean absolute error was 0.18 eV (20% of the mean size) in rev-vdW-DF2, 0.33 (37%) in r²SCAN+rVV10, 0.18 (21%) in optB88-vdW and 0.27 (30%) in RPBE. These are too few for a pass.", "A lower arrangement may exist. A fragment that is no step's reactant has seldom had such a start.", "Of 161 random states and tops on covered faces, a search twice as long from another seed found one lower by over 0.1 eV for 29 (18%), by 1.12 eV at most, and only a higher one for 25. It found one for 1 of the 2 that had none.", "In 14 random cases with no spin in the narrower cells, VASP's r²SCAN+rVV10 gave the saddles' heights over their two ends within 0.008 eV of this program's on average (1.0% of their mean size), and 0.04 eV at worst."], "search": "The learned potential PET-MAD relaxed 73 starts, and then 32 changes to the lowest. Another learned potential relaxed the lowest again. DFT relaxed 4 of the proposed structures.", "reaction": "CH3CH(CH3)OH(g) → CH3CH(CH3)OH*", "its_energy_eV": {"covered": {"rev-vdW-DF2": -0.71, "r²SCAN+rVV10": -0.86, "optB88-vdW": -0.83, "signs": "differ, but only by RPBE's"}, "clean": {"rev-vdW-DF2": -0.86, "r²SCAN+rVV10": -1.09, "optB88-vdW": -0.91, "RPBE": 0.03}}, "rise_from_the_clean_face_eV": {"rev-vdW-DF2": 0.15, "r²SCAN+rVV10": 0.23, "optB88-vdW": 0.09, "signs": "too near zero to tell"}, "in_rev-vdW-DF2": {"bonded": "no bond to the slab", "bonded_on_the_clean_face": "O to 1 Ir", "bonds_to_the_slab_Å": "none, and the nearest contact is 2.47 Å", "own_bonds_Å": {"C1–C5": 1.52, "C5–C7": 1.51, "C5–O11": 1.46}, "bader_charge_e": 0.01, "bader_charges_e": {"C1": 0.02, "C5": 0.44, "C7": 0.02, "O11": -1.03}, "work_function_eV": {"the_layer_alone": 3.85, "with_it": 3.75}, "wavenumbers_cm-1": "49 58 73 85 112 156 227 263 361 411 479 580 791 900 907 925 1065 1091 1147 1222 1305 1333 1352 1362 1420 1424 1438 1446 2763 2899 2932 2968 2998 3002 3007 3345", "to_the_nearest_spectators_Å": ["H9–H(l) 2.49", "O11–H(l) 2.57", "H9–H(l) 2.86"], "structure_Å": "C1 0.00 0.00 4.09; H2 0.20 -0.94 4.62; H3 0.96 0.39 3.71; H4 -0.42 0.72 4.81; C5 -0.96 -0.24 2.94; H6 -0.51 -0.96 2.22; C7 -2.32 -0.76 3.36; H8 -2.82 -0.05 4.04; H9 -2.96 -0.90 2.47; H10 -2.22 -1.73 3.87; O11 -1.19 1.01 2.23; H12 -0.31 1.38 1.96; H(l) -5.34 -1.61 2.51; H(l) -3.55 2.01 2.34; H(l) -4.26 -3.45 2.50"}, "notes": ["Some of the clean face's values are from a cell of another width.", "CH3CH(CH3)OH* is bound differently on the clean face (O to 1 Ir), so the two faces' values are of unlike states."], "run_times": ["a search for a fragment's layers with the learned potential PET-MAD (262 atoms): 4,219 s on 16 vCPUs (AMD EPYC).", "anneals by molecular dynamics, and relaxations with a learned potential, and not DFT (198 atoms): 129 s on one shared H100.", "relaxations with a learned potential, and not DFT, 2 runs (198 to 210 atoms): 2 to 3 s each on one shared H100.", "rev-vdW-DF2 relaxation of a slab in our DFT code, 8 runs (198 to 210 atoms): 288 to 1,414 s each on 16 vCPUs (AMD EPYC, Intel Xeon).", "a run of our DFT code that needed more memory, 2 runs (198 atoms): 354 to 375 s each on 16 vCPUs (AMD EPYC).", "rev-vdW-DF2 single point on a slab in our DFT code, with a search for lower electronic states, 3 runs (198 to 210 atoms): 757 to 1,976 s each on 32 vCPUs (AMD EPYC, Intel Xeon).", "a search for a fragment's poses with the learned potential PET-MAD (162 atoms): 1,286 s on 16 vCPUs (Intel Xeon).", "a search for a fragment's poses among spectators with the learned potential PET-MAD (210 atoms): 1,586 s on 16 vCPUs (Intel Xeon).", "r²SCAN+rVV10 single point on a slab in our DFT code, with a search for lower electronic states (198 atoms): 1,107 s on 16 vCPUs (AMD EPYC).", "optB88-vdW single point on a slab in our DFT code, with a search for lower electronic states (198 atoms): 340 s on 16 vCPUs (AMD EPYC).", "RPBE single point on a slab in our DFT code, with a search for lower electronic states (198 atoms): 311 s on 16 vCPUs (AMD EPYC).", "rev-vdW-DF2 single point on a slab in our DFT code, with a search for lower electronic states (198 atoms): 130 s on 16 vCPUs (AMD EPYC).", "rev-vdW-DF2 force constants of an adsorbate by finite differences in our DFT code, 2 runs (210 atoms): 2,182 to 2,619 s each on 16 vCPUs (AMD EPYC, Intel Xeon).", "r²SCAN+rVV10 single point on a slab in our DFT code, with a search for lower electronic states (210 atoms): 479 s on 32 vCPUs (Intel Xeon).", "optB88-vdW single point on a slab in our DFT code, with a search for lower electronic states (210 atoms): 248 s on 32 vCPUs (AMD EPYC).", "RPBE single point on a slab in our DFT code, with a search for lower electronic states (210 atoms): 261 s on 32 vCPUs (Intel Xeon)."]}